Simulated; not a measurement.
{"material": "GaN with Mg on 12.5% of the cation sites and compensating vacancies on 4.17% of the N sites, stress-free", "series": ["Wurtzites with 6 Mg on cation sites and 2 anion vacancies, in a cell of 48 formula units, stress-free: the host changes", "GaN with 3n Mg on cation sites and n anion vacancies, in a cell of 48 formula units, stress-free: the number n changes", "GaN with 6 X on cation sites and 2 anion vacancies, in a cell of 48 formula units, stress-free: the element X changes"], "method": "Plane-wave PAW DFT in our DFT code, with static nuclei, in a neutral periodic cell of 48 formula units, Ga42Mg6N46. Structures were searched with the learned potential PET-MAD, which also proposed the steps, and relaxed on r²SCAN+rVV10's forces at the k-point (¼, ¼, ¼). Values in r²SCAN, PBEsol and LDA are each relaxed again in that functional, on its own lattice, and HSE06's are single points on the r²SCAN+rVV10 structures. Energies, gaps and charges are taken on four k-points that include Γ, after a search for lower electronic states, which also tries spin in the main method, and in the others if the gap is narrow. A gap is between the last filled and the first empty level there, a defect's included. The smooth cutoff is centred at 570 eV, or 510 eV in HSE06. The cell's size and c/a are free, and it keeps its hexagonal shape. The cations are in one fixed quasi-random arrangement. Coordinations are Hoppe's effective ones, with their weighted bond lengths. The dopants' and vacancies' sites aren't searched again in the reversed state, so it can differ in energy. Uniform reversal is a climbing elastic band on which the columns of atoms along c are held in step. The atoms are otherwise free. A barrier is its top over the starting state. That top wasn't tested for a second unstable direction, so a lower way may lie beside it. The polarisation is half the charge that a reversal moves along c, by Berry phases. Those phases, and the images' and the reversed state's energies, are at (¼, ¼, ¼). The steepest slope is the field along c at which the band's own path would run downhill throughout. Nothing is relaxed in a field, so it only estimates the intrinsic coercive field. Real films switch by nuclei and moving walls, at lower fields. The free path holds no atoms, and its barrier depends on the cell's size. It was searched with PET-MAD, on which its way between the saddles rests. The other methods have only the saddle that is highest in the main one.", "known_errors": ["The checks against measurements give mean differences, for r²SCAN+rVV10 unless another method is named. Our marks were set beforehand. A value's is in brackets, and changes between compositions or stresses have to be within 50% of their size, with 80% going the right way.", "The polarisation, against the remanent one of AlScN, AlBN, AlYN, AlGdN, GaScN and ZnMgO films: 7% off on 15 values (mark 10%); the changes are 37% off; 6 of 6 go the right way. This met our marks.", "The steepest slope of a uniform reversal's energy against its polarisation, in stress-free cells, against alloy films' coercive fields: 4.0 times as large on 9 values (mark 50%). This missed our marks. In clamped AlScN it's 6 times. Films switch by nuclei and moving walls.", "That slope's relative changes, against those of coercive fields: the changes are 39% off; 12 of 14 go the right way. This met our marks.", "Barriers have no measured values. Other dopants weren't checked, nor the effects of vacancies.", "VASP's r²SCAN+rVV10 differs by 1% on 6 barriers (of 228 meV per formula unit on average).", "In undoped crystals, on 24 barriers (of 409 meV per formula unit on average), the differences from the RPA are 3% for r²SCAN+rVV10, 4% for r²SCAN, 8% for PBEsol, 4% for LDA and 2% for HSE06.", "The free path is searched twice, the second time harder, and the lower sound one is kept. ", "Our DFT code warns that the Berry phases' mesh is coarse, but 2×2×4 k-points changed 7 polarisations by 0.2% at most.", "Another quasi-random arrangement of the dopants changed 12 uniform barriers by 4% on average, and 19 meV per formula unit at most."], "starting_state": {"r²SCAN+rVV10": {"a_A": 3.21, "c_A": 5.204, "c_over_a": 1.621, "mean_u": 0.3796, "least_and_most_buckling_of_a_column_A": [0.34, 0.71], "volume_per_cation_site_A3": 23.23, "by_element": {"Ga": {"coordination": 3.9, "bond_A": 1.943, "bader_charge_e": 1.65}, "Mg": {"coordination": 3.2, "bond_A": 1.996, "bader_charge_e": 1.67}, "N": {"coordination": 4.0, "bond_A": 1.948, "bader_charge_e": -1.72}}}, "gap_eV": {"r²SCAN+rVV10": 0.74, "HSE06": 1.43}}, "uniform_reversal": {"by the layered hexagonal structure": {"motion": "Each buckled layer flattens, and buckles the other way.", "barrier_meV_per_formula_unit": {"r²SCAN+rVV10": 355.6, "r²SCAN": 364.8, "PBEsol": 341.3, "LDA": 353.4, "HSE06": 364.1}, "polarisation_uC_per_cm2": {"r²SCAN+rVV10": 122.9, "r²SCAN": 122.3}, "no_polarisation": {"PBEsol": "The gap falls under 0.15 eV on this route.", "LDA": "The gap falls under 0.15 eV on this route."}, "steepest_slope_as_a_field_there_and_back_MV_per_cm": {"r²SCAN+rVV10": [35.5, 36.2], "r²SCAN": [36.4, 37.1]}, "reversed_state's_energy_meV_per_formula_unit": {"r²SCAN+rVV10": 7.7, "r²SCAN": 7.2, "PBEsol": 7.7, "LDA": 8.7}, "r²SCAN+rVV10": {"anions'_mean_travel_against_the_cations_A": 1.253, "effective_charge_of_an_anion_over_that_travel_e": -2.97, "images": {"charge_switched_uC_per_cm2": [0.0, 5.0, 13.3, 26.9, 49.6, 83.6, 125.0, 162.0, 193.8, 216.6, 231.0, 240.0, 245.7], "energy_meV_per_formula_unit": [0.0, 13.6, 55.2, 122.7, 213.9, 310.9, 356.0, 319.0, 232.5, 142.5, 71.1, 24.5, 7.7], "largest_force_left_eV_per_A": 0.08}}, "top": {"r²SCAN+rVV10": {"a_A": 3.353, "c_A": 4.589, "c_over_a": 1.368, "mean_u": 0.5006, "least_and_most_buckling_of_a_column_A": [-0.04, 0.13], "volume_per_cation_site_A3": 22.34, "by_element": {"Ga": {"coordination": 3.8, "bond_A": 1.96, "bader_charge_e": 1.69}, "Mg": {"coordination": 3.6, "bond_A": 2.05, "bader_charge_e": 1.69}, "N": {"coordination": 3.9, "bond_A": 1.967, "bader_charge_e": -1.76}}}, "gap_eV": {"r²SCAN+rVV10": 0.31, "HSE06": 0.9}}}}, "lowest_free_path_found": {"search": "PET-MAD relaxed 10 paths, towards 1 reversed state. The one that was kept, by its r²SCAN+rVV10 top, began as the route by the layered hexagonal structure, taken by single columns. It has 20 high summits in PET-MAD, of which r²SCAN+rVV10 refined 5.", "barrier_meV_per_formula_unit": {"r²SCAN+rVV10": 93.9, "r²SCAN": 88.5, "PBEsol": 88.7, "LDA": 95.5, "HSE06": 85.9}, "r²SCAN+rVV10": {"barrier_eV_per_cell": 4.51, "barrier_over_the_lowest_uniform_one": 0.26, "columns_at_the_top": {"under a fifth of the way": 10, "on their way": 2, "over four fifths of the way": 12}}, "top": {"r²SCAN+rVV10": {"a_A": 3.223, "c_A": 5.282, "c_over_a": 1.639, "mean_u": 0.5095, "least_and_most_buckling_of_a_column_A": [-0.74, 0.72], "volume_per_cation_site_A3": 23.76, "by_element": {"Ga": {"coordination": 3.8, "bond_A": 1.938, "bader_charge_e": 1.65}, "Mg": {"coordination": 3.3, "bond_A": 2.006, "bader_charge_e": 1.68}, "N": {"coordination": 3.9, "bond_A": 1.945, "bader_charge_e": -1.72}}}, "gap_eV": {"r²SCAN+rVV10": 0.78, "HSE06": 1.49}}}, "changes": {"from": "GaN, stress-free", "the barrier to uniform reversal by the layered hexagonal structure, in meV per formula unit": {"r²SCAN+rVV10": -134.6, "r²SCAN": -130.6, "PBEsol": -126.8, "LDA": -133.6, "HSE06": -125.6, "methods_agree_on_the_sign": "yes"}, "the barrier on the lowest free path found, in meV per formula unit": {"r²SCAN+rVV10": -32.3, "r²SCAN": -31.5, "PBEsol": -29.8, "LDA": -31.1, "HSE06": -30.5, "methods_agree_on_the_sign": "yes"}, "the polarisation that reverses by the layered hexagonal structure, in μC/cm²": {"r²SCAN+rVV10": -11.3, "r²SCAN": -11.2, "methods_agree_on_the_sign": "yes among these, but there is no value in PBEsol and LDA"}}, "r²SCAN+rVV10_structure_at_the_top_by_the_layered_hexagonal_structure": {"cell_A": [[10.06, 0.0, 0.0], [0.0, 11.616, 0.0], [0.0, 0.0, 9.177]], "fractional_positions": {"Ga": "0.0024 0.9995 0.9709; 0.1695 0.2475 0.9600; 0.0023 0.1646 0.2176; 0.1654 0.4149 0.2217; 0.9980 0.9997 0.4688; 0.1648 0.2496 0.4791; 0.9923 0.1648 0.7220; 0.1417 0.4055 0.7179; 0.0001 0.5027 0.9732; 0.1678 0.7522 0.9553; 0.0106 0.6708 0.2176; 0.1687 0.9164 0.2279; 0.9985 0.5020 0.4675; 0.1646 0.7507 0.4848; 0.9950 0.6692 0.7227; 0.1626 0.9210 0.7119; 0.3337 0.9983 0.9700; 0.4991 0.2459 0.9644; 0.3301 0.1640 0.2281; 0.4826 0.4014 0.2249; 0.5031 0.2474 0.4749; 0.3330 0.1602 0.7115; 0.3345 0.5041 0.9953; 0.5013 0.7501 0.9703; 0.3306 0.6738 0.2269; 0.4957 0.9179 0.2274; 0.5036 0.7490 0.4703; 0.5040 0.9186 0.7124; 0.6655 0.9971 0.9691; 0.8311 0.2497 0.9842; 0.6656 0.1590 0.2180; 0.6699 0.9969 0.4705; 0.8316 0.2483 0.4556; 0.6683 0.1648 0.7216; 0.8328 0.4144 0.7206; 0.6689 0.5028 0.9460; 0.8362 0.7502 0.9848; 0.8381 0.9206 0.2175; 0.6716 0.5019 0.4911; 0.8374 0.7505 0.4550; 0.6743 0.6754 0.7196; 0.8338 0.9162 0.7225", "Mg": "0.3337 0.9985 0.4700; 0.5082 0.4111 0.7163; 0.3326 0.5023 0.4530; 0.3356 0.6867 0.7150; 0.8487 0.4098 0.2198; 0.6673 0.6839 0.2201", "N": "0.0043 0.0014 0.2171; 0.1664 0.2545 0.2185; 0.9990 0.1671 0.4695; 0.1634 0.4175 0.5013; 0.9962 0.0022 0.7244; 0.1624 0.2413 0.7228; 0.9996 0.1692 0.9718; 0.1758 0.4198 0.9386; 0.0149 0.5049 0.2149; 0.1710 0.7522 0.2189; 0.0005 0.6643 0.4720; 0.1575 0.9140 0.4706; 0.9888 0.5016 0.7281; 0.1544 0.7562 0.7227; 0.0017 0.6673 0.9702; 0.1673 0.9169 0.9713; 0.3317 0.0014 0.2191; 0.4996 0.2424 0.2186; 0.3328 0.1758 0.4697; 0.5118 0.4169 0.4530; 0.3334 0.9965 0.7228; 0.4979 0.2437 0.7223; 0.3331 0.1661 0.9721; 0.5052 0.4188 0.9877; 0.3288 0.5004 0.2097; 0.4887 0.7540 0.2177; 0.3346 0.6698 0.4865; 0.5095 0.9126 0.4712; 0.5159 0.7547 0.7246; 0.3348 0.6630 0.9545; 0.4999 0.9160 0.9705; 0.6663 0.9954 0.2179; 0.8318 0.2383 0.2211; 0.6674 0.1640 0.4722; 0.8314 0.4184 0.4548; 0.6702 0.0011 0.7235; 0.8307 0.2533 0.7205; 0.6665 0.1656 0.9694; 0.8287 0.4191 0.9879; 0.8486 0.7557 0.2214; 0.6703 0.6614 0.4528; 0.8346 0.9161 0.4700; 0.6724 0.5070 0.7225; 0.8345 0.7525 0.7203; 0.6692 0.6623 0.9890; 0.8342 0.9163 0.9718"}}, "run_times": ["one route's r²SCAN+rVV10 relaxations and elastic bands in our DFT code, with starts and steps from PET-MAD (94 atoms): 3,982 s on 8 vCPUs (Intel Xeon).", "a search for paths with PET-MAD, and its r²SCAN+rVV10 saddles in our DFT code, 2 runs (94 atoms): 4,267 to 4,872 s each on 16 vCPUs (Intel Xeon).", "r²SCAN+rVV10 single points in our DFT code, with a search for lower electronic states and Bader charges (94 atoms): 1,276 s on 8 vCPUs (AMD EPYC).", "the phases, bands and saddle relaxed again in r²SCAN, in our DFT code, with steps from PET-MAD (94 atoms): 899 s on 8 vCPUs (Intel Xeon).", "r²SCAN single points in our DFT code, with a search for lower electronic states (94 atoms): 504 s on 8 vCPUs (Intel Xeon).", "the phases, bands and saddle relaxed again in PBEsol, in our DFT code, with steps from PET-MAD (94 atoms): 678 s on 8 vCPUs (Intel Xeon).", "PBEsol single points in our DFT code, with a search for lower electronic states (94 atoms): 550 s on 8 vCPUs (Intel Xeon).", "the phases, bands and saddle relaxed again in LDA, in our DFT code, with steps from PET-MAD (94 atoms): 551 s on 8 vCPUs (Intel Xeon).", "LDA single points in our DFT code, with a search for lower electronic states (94 atoms): 419 s on 8 vCPUs (Intel Xeon).", "HSE06 single points in our DFT code, with a search for lower electronic states (94 atoms): 137 s on one H100.", "r²SCAN+rVV10 single points in our DFT code, with a search for lower electronic states and Berry phases (94 atoms): 286 s on 8 vCPUs (Intel Xeon).", "r²SCAN single points in our DFT code, with a search for lower electronic states and Berry phases (94 atoms): 336 s on 8 vCPUs (AMD EPYC).", "PBEsol single points in our DFT code, with a search for lower electronic states and Berry phases (94 atoms): 279 s on 8 vCPUs (Intel Xeon).", "LDA single points in our DFT code, with a search for lower electronic states and Berry phases (94 atoms): 326 s on 8 vCPUs (Intel Xeon)."]}